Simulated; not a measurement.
{"formula": "BaFeH2P3O11", "space_group": "P1", "property": "refractive index and optical absorption", "method": {"name": "r²SCAN+U by independent particles, moved to HSE06's gap, without excitons, local fields, phonons or spin–orbit coupling", "program": "dft", "known_error": "We have no test on magnets, and in our tests on 54 other crystals with direct gaps over 1.2 eV, it missed the refractive index measured below the gap by 3% on average."}, "notes": ["In a magnet one shift for all transitions is crude, and those within an ion's own shell, which colour many such crystals, are missing.", "The onsets share the error of HSE06's gap. In our tests on 44 magnetic insulators of 3d metals, HSE06 missed the measured gap, mostly an edge of absorption, by 0.7 eV on average, and was usually too wide.", "Coordinates of k are in the reciprocal axes of the conventional cell.", "The remaining notes are on the crystal's structure and ground state.", "In our tests on oxides, the gap in r²SCAN with a U missed measured ones by 0.5 eV on average, and was about as often too wide as too narrow.", "r²SCAN+U can choose the wrong magnetic order, or give one to a crystal that really has none."], "values": {"refractive_index_at_long_wavelengths": 1.69, "electronic_permittivity": 2.85, "refractive_index_at_589_nm": 1.72, "refractive_index_at_589_nm_by_polarisation": {"at 47° from a": 1.7, "at 7° from c": 1.72, "at 38° from b": 1.73}, "birefringence_at_long_wavelengths": 0.034, "birefringence_at_589_nm": 0.036, "abbe_number": 35, "onset_of_direct_absorption_at_1_per_μm_eV": 3.96, "onset_above_band_gap_eV": 0.01, "onset_of_direct_absorption_at_10_per_μm_eV": 4.35, "direct_absorption_at_589_nm_per_μm": 0, "efficiency_of_an_ideal_solar_cell_0.5_μm_thick_by_direct_absorption_percent": 0.0}, "structure": {"cell": {"a": 6.89, "b": 7.667, "c": 8.702, "alpha": 106.69, "beta": 101.46, "gamma": 96.43}, "sites": [["Ba", "1a", 0.0057, 0.0063, -0.0015], ["Ba", "1a", 0.3317, 0.6556, 0.3201], ["Fe", "1a", 0.1644, 0.3294, 0.658], ["Fe", "1a", 0.6706, 0.3324, 0.165], ["H", "1a", 0.0146, 0.8863, 0.4987], ["H", "1a", 0.323, 0.7731, 0.8212], ["H", "1a", 0.6551, 0.8409, 0.6615], ["H", "1a", 0.6663, 0.8251, 0.147], ["P", "1a", 0.376, 0.1834, 0.359], ["P", "1a", 0.4513, 0.0313, 0.7866], ["P", "1a", 0.569, 0.5723, 0.9302], ["P", "1a", 0.7637, 0.0817, 0.3884], ["P", "1a", 0.8847, 0.634, 0.5392], ["P", "1a", 0.9602, 0.4771, 0.9617], ["O", "1a", 0.0016, 0.5008, 0.5979], ["O", "1a", 0.0416, 0.3256, 0.8515], ["O", "1a", 0.0416, 0.7593, 0.484], ["O", "1a", 0.0831, 0.6675, 0.0149], ["O", "1a", 0.2519, 0.9932, 0.3043], ["O", "1a", 0.2937, 0.3343, 0.4693], ["O", "1a", 0.2971, 0.9009, 0.8382], ["O", "1a", 0.3334, 0.1608, 0.725], ["O", "1a", 0.3902, 0.5553, 0.7919], ["O", "1a", 0.4056, 0.2404, 0.2068], ["O", "1a", 0.5195, 0.9013, 0.6428], ["O", "1a", 0.5176, 0.4898, 0.0596], ["O", "1a", 0.5997, 0.1865, 0.4642], ["O", "1a", 0.6273, 0.1275, 0.9349], ["O", "1a", 0.6668, 0.7787, 0.0155], ["O", "1a", 0.6665, 0.8792, 0.305], ["O", "1a", 0.7111, 0.5336, 0.3873], ["O", "1a", 0.7356, 0.474, 0.8558], ["O", "1a", 0.8155, 0.7639, 0.6781], ["O", "1a", 0.8174, 0.1679, 0.2604], ["O", "1a", 0.9306, 0.4216, 0.1143], ["O", "1a", 0.9449, 0.1048, 0.528]], "relaxed_in": "r²SCAN+U (U = 2.5 eV on Fe)", "starting_structure": "a calculated one from the Materials Project"}, "ground_state": {"method": "r²SCAN+U", "program": "dft", "energy_above_hull_meV_per_atom": 0, "magnetic_order": "ferrimagnetic"}, "notes_on_the_results": {"notes": ["Every transition is moved up by 1.13 eV, which makes the least direct gap 3.96 eV, as in HSE06. That is also its band gap, to within 0.02 eV.", "The transition across r²SCAN+U's least direct gap, at the zone-boundary point k = (0.5, −0.5, 0), is weak: its Kane energy 2|p|²/m is 0.17 eV, as a mean over polarisations. No transition at that point up to 3.0 eV higher has a mean Kane energy of 1 eV.", "Some polarisation reaches 1 per μm at 3.96 eV, and at 4.20 eV all of them do, a spread of 0.25 eV. The first polarisation lies at 39° from a and the last at 50° from b, 87° apart.", "Up to 11 eV, the mean ε₂, smoothed by 0.1 eV, has peaks of 0.93 at 4.4 eV and 0.94 at 5.6 eV.", "The remaining notes are on the crystal's structure and ground state.", "Its opposed Fe moments are equal, as in an antiferromagnet, and it counts as ferrimagnetic only because no symmetry relates their sites."]}, "run_times": {"this_property": ["HSE06 single point with band energies (36 atoms, 18 k-points, bands at 6 k-points, spin-polarised): 97 s on 16 vCPUs (Intel Xeon).", "r²SCAN+U single point with independent-particle optics (36 atoms, 112 k-points, 226 bands, k·p interpolation between the k-points, spin-polarised): 2.9 min on 16 vCPUs (AMD EPYC).", "r²SCAN+U single point with independent-particle optics (36 atoms, 112 k-points, 1 k-point for the optics, 74 empty bands, spin-polarised): 4.9 min on 16 vCPUs (Intel Xeon).", "Together these used 2.5 vCPU-hours."]}}